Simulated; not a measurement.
{"formula": "CaLa6Sc", "space_group": "P4/mmm", "property": "orbital make-up of the electronic states", "method": {"name": "r²SCAN, with Löwdin's projections of the states", "program": "our DFT code", "known_error": "In our tests on 61 crystals, our DFT code and VASP agreed within 0.05 eV on a centre and 1 point on a share nine times in ten, but another choice of orbitals often changes a share by 10 to 60% of itself, and typically moves a centre by 0.1 eV, or by 0.3 for an early metal's d and 0.7 for a metal's p."}, "notes": ["Our DFT code projects the states on free atoms' orbitals, made orthogonal by Löwdin's method, and our own script averages over energy, so counts and shares are approximate.", "The remaining notes are on the crystal's structure and ground state.", "r²SCAN can give a metal moments that are too large, or that the real one lacks, and can choose the wrong order."], "structure": {"cell": {"a": 5.273, "c": 10.773}, "sites": [["Ca", "1a", 0, 0, 0], ["La", "1c", 0.5, 0.5, 0], ["La", "1d", 0.5, 0.5, 0.5], ["La", "4i", 0, 0.5, 0.2641], ["Sc", "1b", 0, 0, 0.5]], "relaxed_in": "r²SCAN", "starting_structure": "a calculated one from the Alexandria database"}, "values": {"filled_shells": null, "shares_at_the_fermi_level_percent": null}, "ground_state": {"method": "r²SCAN", "program": "our DFT code", "energy_above_hull_meV_per_atom": 35, "magnetic_order": "antiferromagnetic"}, "notes_on_the_results": {"notes": ["A run for this analysis departs from the ground state's: the energy differs by over 25 meV per atom and a moment differs by 0.71 μB. So one of the two isn't converged, or they are in different states. For that reason its figures, which follow, don't count as the crystal's values. Filled states per atom, of the shells that this analysis covers, with their centre, and in brackets their mean energies around the 10% and the 90% mark: La 5d, 2.4 electrons at −0.76 eV (−1.69 to −0.16); La 4f, 0.1 electrons at −0.46 eV (−1.23 to −0.07); Sc 3d, 1.5 electrons at −0.61 eV (−1.20 to −0.12). Energies are from the Fermi level, and states are counted down to −12 eV, or −17 for La 5d and Sc 3d. A shell may have gaps between its marks, and a little weight in a distant band can pull either one far out. The d shells of La and Sc are wide enough to take in part of their neighbours' states, so their counts can be too high. The f shell of La is empty in the free atom, so what is counted in it is mixed in from other states, and depends much on the projection.", "A run for this analysis departs from the ground state's: the energy differs by over 25 meV per atom and a moment differs by 0.71 μB. So one of the two isn't converged, or they are in different states. For that reason its figures, which follow, don't count as the crystal's values. States at the Fermi level, per eV and per atom of each element: Ca 3d 0.282, La 5d 0.764, La 4f 0.062 and Sc 3d 0.666. So the states there are 4% Ca 3d, 70% La 5d, 6% La 4f, 10% Sc 3d and 9% in other orbitals. The d shells of Ca, La and Sc are wide enough to take in part of their neighbours' states, so their shares can be too high. The f shell of La is empty in the free atom, so its share depends much on the projection. All the states, of both spins, per eV and atom: 0.813 at the Fermi level. Below it they average 1.630 over 0.3 eV and 1.518 over 1.5 eV, and above it 1.362 and 1.852. Averaged over about 0.1 eV, the curve that gives those means has 1.425 at its own Fermi level, so the figures at the Fermi level depend much on how the states are smeared and sampled. Within 1.5 eV of the Fermi level, and averaged over about 0.1 eV, that density is highest (2.30) at +1.20 eV. It is lowest (0.67) at the lower end of that range."]}, "run_times": {"this_property": ["Our DFT code, r²SCAN single point with density of states, 8 runs (16 atoms, 10×10×10 k-mesh for the density of states, spin-polarised): from 74 s (5×5×5 k-mesh) to 5.4 min (8×8×8 k-mesh) on 16 vCPUs, summing to 21 min.", "Of these, the runs added for the analysis of the shells (methods run: r²SCAN) used 2.6 vCPU-hours.", "Of these, the runs added for the analysis of the Fermi level (methods run: r²SCAN) used 2.9 vCPU-hours.", "A calculation may also rest on runs that weren't added for it."]}}